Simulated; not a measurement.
{"material": "amorphous SiSnO₄ on Ge", "family": "amorphous insulators on silicon, germanium and other cubic channels", "design": {"channel": "Ge", "host": "Si", "guest": "Sn", "share": 0.5, "nitrogen": 0}, "what": "one periodic stack of amorphous SiSnO₄ and Ge(001), with two interfaces", "formula": "Sn23Ge88O108Si23", "method": "A stack is periodic, with two abrupt interfaces on Ge(001), and has no native oxide, interlayer, hydrogen or fixed charge. The insulator has just enough extra anions to take the electrons of the faces' cut bonds. The insulator was melted and quenched between the faces by the learned potential PET-MAD, with every mass set to 25 u, under restraints that keep the channel whole, its back bonds free of anions, the anions apart and the film unpolarised. Then r²SCAN relaxed it for up to about eight steps at one k-point, with the channel's inner planes held, and lined up the two sides by the potentials at their atoms. The insulator's edges are medians over 6 cells of the glass alone, which PET-MAD quenched and r²SCAN relaxed. They are from PBE0 with 1/ε∞ of exact exchange, in one snapshot of PET-MAD's zero-point and 300 K vibrations. The channel's edges are HSE06's at r²SCAN's lattice, with the valence edge raised as spin–orbit coupling raises r²SCAN's. The code is our DFT code, but for the channel's lattice and spin–orbit shift and the glass's ε∞, which are VASP's.", "check_against_measurements": {"summary": "This method failed its check, against internal photoemission from one group on 12 channels and photoemission from seven groups on silicon. Between channels, a change in the insulator's conduction edge over the channel's valence edge was 0.68 eV off (root mean square), where 0.5 was allowed and predicting no change gives 0.70. A change of insulator was 0.69 eV off for electrons, against 0.64, and 0.87 for holes, against 0.92. Without silica, both were about twice as far off as predicting no change. Against internal photoemission, the conduction edges of insulators other than silica lay 0.5 eV too low on silicon, on average, and 0.5 eV too high on germanium. Barriers for holes were 0.7 eV too high on average, and Al₂O₃'s and HfO₂'s on silicon 0.9 to 2.3 eV too high. Nine of the alloy channels weren't compared, SiGe among them. The channel's gap, which the barrier for electrons subtracts, is unchecked, as are the density, the permittivity and the bonds.", "properties": {}}, "caveats": ["The potential feels no long-range field, and it sets where the ions near the interface end up, and so the interface's dipole. Melting eight pairs again in r²SCAN moved their mean barriers by up to 0.7 eV, and the standard errors leave that out.", "A stack has a gap if r²SCAN gives it over 0.3 eV at its one k-point. The others are averaged in, and the mean is unsound if they are the majority.", "By our own rule, a cell is partly crystallised if its cations' strongest Bragg peak is over half a perfect crystal's. Glassy ones have 0.15 to 0.4 of it, and some lie between.", "The hybrid's gaps of these glasses can miss those of real films by about 2 eV either way. Silica's is 9.9 eV against a measured 8.9 (Afanas'ev and Stesmans, 2000)."], "this_stack": {"electron_barrier_ev": null, "hole_barrier_ev": null, "r2scan_gap_at_one_k_point_ev": 0.072}, "mean_of_all_stacks": {"electron_barrier_ev": null, "hole_barrier_ev": null, "percent_with_a_gap": 30.0}, "partly_crystallised": false, "strongest_bragg_peak_of_the_cations": 0.181, "mean_atom_of_the_channel_faces": {"bonds_to_insulator_anions": 2.375, "bonds_to_insulator_cations": 0.0, "bonds_along_the_face": 0.0, "share_with_under_four_bonds": 0.0}, "largest_force_left_ev_angstrom": 0.508, "quench_ps": 13.8, "structure_from_learned_potential": {"lattice_angstrom": [[11.361, 0.0, 0.0], [0.0, 11.361, 0.0], [0.0, 0.0, 35.194]], "sites_fractional": [["Ge", 0.0278, 0.0916, 0.4236], ["Ge", 0.2525, 0.2491, 0.3989], ["Ge", 0.0195, 0.5216, 0.404], ["Ge", 0.2036, 0.7514, 0.4032], ["Ge", 0.5348, 0.0233, 0.3993], ["Ge", 0.7366, 0.2392, 0.4006], ["Ge", 0.5281, 0.5208, 0.4031], ["Ge", 0.736, 0.7351, 0.4071], ["Ge", 0.1276, 0.3823, 0.3626], ["Ge", 0.3873, 0.1292, 0.3607], ["Ge", 0.0991, 0.8968, 0.3631], ["Ge", 0.3699, 0.6367, 0.3685], ["Ge", 0.6295, 0.3813, 0.3603], ["Ge", 0.889, 0.1211, 0.3672], ["Ge", 0.6316, 0.8691, 0.3625], ["Ge", 0.8749, 0.6291, 0.3638], ["Ge", 0.0028, 0.2518, 0.3242], ["Ge", 0.2514, 0.9993, 0.3242], ["Ge", 0.0003, 0.7521, 0.3228], ["Ge", 0.2559, 0.5063, 0.3243], ["Ge", 0.5046, 0.2558, 0.3214], ["Ge", 0.7573, 0.9988, 0.3248], ["Ge", 0.4971, 0.7511, 0.3241], ["Ge", 0.7569, 0.5036, 0.3224], ["Ge", 0.125, 0.125, 0.2825], ["Ge", 0.375, 0.375, 0.2825], ["Ge", 0.125, 0.625, 0.2825], ["Ge", 0.375, 0.875, 0.2825], ["Ge", 0.625, 0.125, 0.2825], ["Ge", 0.875, 0.375, 0.2825], ["Ge", 0.625, 0.625, 0.2825], ["Ge", 0.875, 0.875, 0.2825], ["Ge", 0.0, 0.0, 0.2421], ["Ge", 0.25, 0.25, 0.2421], ["Ge", 0.0, 0.5, 0.2421], ["Ge", 0.25, 0.75, 0.2421], ["Ge", 0.5, 0.0, 0.2421], ["Ge", 0.75, 0.25, 0.2421], ["Ge", 0.5, 0.5, 0.2421], ["Ge", 0.75, 0.75, 0.2421], ["Ge", 0.125, 0.375, 0.2018], ["Ge", 0.375, 0.125, 0.2018], ["Ge", 0.125, 0.875, 0.2018], ["Ge", 0.375, 0.625, 0.2018], ["Ge", 0.625, 0.375, 0.2018], ["Ge", 0.875, 0.125, 0.2018], ["Ge", 0.625, 0.875, 0.2018], ["Ge", 0.875, 0.625, 0.2018], ["Ge", 0.0, 0.25, 0.1614], ["Ge", 0.25, 0.0, 0.1614], ["Ge", 0.0, 0.75, 0.1614], ["Ge", 0.25, 0.5, 0.1614], ["Ge", 0.5, 0.25, 0.1614], ["Ge", 0.75, 0.0, 0.1614], ["Ge", 0.5, 0.75, 0.1614], ["Ge", 0.75, 0.5, 0.1614], ["Ge", 0.125, 0.125, 0.1211], ["Ge", 0.375, 0.375, 0.1211], ["Ge", 0.125, 0.625, 0.1211], ["Ge", 0.375, 0.875, 0.1211], ["Ge", 0.625, 0.125, 0.1211], ["Ge", 0.875, 0.375, 0.1211], ["Ge", 0.625, 0.625, 0.1211], ["Ge", 0.875, 0.875, 0.1211], ["Ge", 0.9989, 0.0083, 0.0817], ["Ge", 0.2489, 0.2496, 0.0808], ["Ge", 0.0035, 0.4996, 0.0836], ["Ge", 0.2509, 0.7484, 0.0799], ["Ge", 0.5006, 0.0016, 0.0803], ["Ge", 0.7457, 0.2506, 0.08], ["Ge", 0.5027, 0.4992, 0.0778], ["Ge", 0.7483, 0.7371, 0.0768], ["Ge", 0.1477, 0.4022, 0.0448], ["Ge", 0.3751, 0.1267, 0.0408], ["Ge", 0.1245, 0.8816, 0.0443], ["Ge", 0.3791, 0.6324, 0.037], ["Ge", 0.6266, 0.37, 0.0366], ["Ge", 0.8837, 0.1398, 0.0401], ["Ge", 0.6225, 0.876, 0.0396], ["Ge", 0.8791, 0.587, 0.0349], ["Ge", 0.9835, 0.32, 0.009], ["Ge", 0.2578, 0.9909, 0.9997], ["Ge", 0.9828, 0.7634, 0.0096], ["Ge", 0.2905, 0.4961, 0.9888], ["Ge", 0.4743, 0.264, 0.9923], ["Ge", 0.7828, 0.9757, 0.0051], ["Ge", 0.4761, 0.7886, 0.9945], ["Ge", 0.7214, 0.4098, 0.9688], ["Sn", 0.6892, 0.4664, 0.8707], ["Si", 0.2838, 0.1561, 0.8008], ["O", 0.4798, 0.5995, 0.615], ["O", 0.8816, 0.0756, 0.7728], ["O", 0.2235, 0.6172, 0.7468], ["O", 0.7379, 0.0327, 0.9599], ["O", 0.0152, 0.2412, 0.5925], ["Sn", 0.2833, 0.9447, 0.8648], ["O", 0.4892, 0.9382, 0.522], ["O", 0.1218, 0.6282, 0.4205], ["O", 0.6404, 0.127, 0.4161], ["O", 0.3581, 0.2771, 0.911], ["Sn", 0.2356, 0.761, 0.6437], ["O", 0.3213, 0.4793, 0.8788], ["O", 0.5613, 0.3025, 0.6044], ["Si", 0.8269, 0.9813, 0.8017], ["Si", 0.6468, 0.6502, 0.9383], ["O", 0.7801, 0.3305, 0.8443], ["O", 0.5284, 0.1228, 0.8835], ["Sn", 0.0281, 0.1447, 0.754], ["Sn", 0.3209, 0.3454, 0.5515], ["Si", 0.7647, 0.7547, 0.6521], ["O", 0.5387, 0.3664, 0.8719], ["O", 0.3993, 0.7709, 0.6585], ["O", 0.6321, 0.6215, 0.4212], ["Si", 0.9673, 0.5716, 0.7668], ["Si", 0.9171, 0.3274, 0.4622], ["O", 0.5248, 0.8189, 0.5959], ["O", 0.8937, 0.9365, 0.8961], ["O", 0.6056, 0.501, 0.818], ["O", 0.4244, 0.2508, 0.6793], ["Si", 0.8091, 0.1495, 0.9424], ["Si", 0.5086, 0.7295, 0.6313], ["Si", 0.4122, 0.341, 0.4662], ["O", 0.0641, 0.285, 0.9675], ["O", 0.9706, 0.4512, 0.4456], ["O", 0.1705, 0.1167, 0.4053], ["O", 0.1396, 0.8876, 0.6632], ["Sn", 0.9358, 0.4067, 0.8303], ["O", 0.8531, 0.5191, 0.7906], ["Si", 0.0344, 0.1062, 0.6042], ["O", 0.3246, 0.399, 0.604], ["O", 0.7859, 0.3829, 0.6134], ["O", 0.1656, 0.338, 0.5299], ["O", 0.8736, 0.857, 0.9899], ["Si", 0.0964, 0.6221, 0.9433], ["O", 0.5725, 0.24, 0.808], ["Sn", 0.3767, 0.3307, 0.726], ["O", 0.6088, 0.4187, 0.6627], ["O", 0.9675, 0.8213, 0.5801], ["O", 0.9591, 0.249, 0.7139], ["O", 0.3761, 0.8012, 0.8742], ["O", 0.2396, 0.6723, 0.8205], ["O", 0.6836, 0.5699, 0.9743], ["Sn", 0.789, 0.7613, 0.7438], ["Si", 0.1749, 0.9209, 0.473], ["O", 0.3274, 0.0454, 0.9069], ["O", 0.3851, 0.5569, 0.9523], ["O", 0.5757, 0.5749, 0.9041], ["Sn", 0.2138, 0.3188, 0.8778], ["O", 0.4291, 0.1116, 0.622], ["O", 0.4736, 0.9655, 0.4401], ["O", 0.6729, 0.6359, 0.743], ["O", 0.29, 0.3185, 0.4421], ["Si", 0.8868, 0.6441, 0.8952], ["O", 0.1565, 0.5066, 0.962], ["O", 0.1368, 0.8439, 0.5093], ["O", 0.7616, 0.4219, 0.9205], ["O", 0.7868, 0.2577, 0.9717], ["O", 0.0043, 0.2191, 0.4509], ["O", 0.7667, 0.3663, 0.7365], ["O", 0.8491, 0.5451, 0.8631], ["O", 0.3704, 0.4801, 0.6882], ["O", 0.7569, 0.1501, 0.9], ["O", 0.8304, 0.6431, 0.635], ["Sn", 0.4527, 0.4355, 0.9184], ["Si", 0.979, 0.8789, 0.8653], ["Sn", 0.2001, 0.5177, 0.7013], ["O", 0.076, 0.5331, 0.7949], ["Sn", 0.6711, 0.4798, 0.7649], ["O", 0.9845, 0.5024, 0.5778], ["O", 0.4719, 0.2127, 0.4731], ["O", 0.738, 0.0396, 0.8333], ["O", 0.9493, 0.7067, 0.7574], ["Si", 0.0799, 0.1609, 0.9449], ["O", 0.1168, 0.9112, 0.869], ["O", 0.7694, 0.9076, 0.5521], ["O", 0.4979, 0.4241, 0.4408], ["O", 0.5644, 0.7586, 0.9528], ["O", 0.8163, 0.8054, 0.692], ["O", 0.0847, 0.7271, 0.974], ["O", 0.96, 0.7362, 0.8702], ["Sn", 0.9182, 0.4914, 0.6304], ["Sn", 0.6615, 0.188, 0.8523], ["O", 0.9338, 0.9123, 0.8227], ["O", 0.1645, 0.0667, 0.9671], ["O", 0.1251, 0.1912, 0.9024], ["O", 0.7773, 0.8681, 0.6239], ["O", 0.5063, 0.4073, 0.7573], ["O", 0.361, 0.8866, 0.979], ["O", 0.2433, 0.8301, 0.4442], ["Si", 0.4263, 0.1439, 0.9142], ["O", 0.3606, 0.2037, 0.7655], ["Si", 0.1543, 0.0223, 0.6777], ["O", 0.5269, 0.0406, 0.6875], ["O", 0.6141, 0.0942, 0.5771], ["O", 0.8059, 0.8116, 0.4402], ["Sn", 0.122, 0.8727, 0.5629], ["O", 0.9574, 0.3124, 0.7817], ["O", 0.9046, 0.3347, 0.5076], ["O", 0.7061, 0.201, 0.6545], ["O", 0.392, 0.4109, 0.5055], ["O", 0.9089, 0.0383, 0.5991], ["O", 0.4176, 0.1995, 0.5535], ["O", 0.8753, 0.4475, 0.0024], ["O", 0.7467, 0.8865, 0.7781], ["O", 0.1029, 0.0321, 0.7203], ["O", 0.2928, 0.0572, 0.6791], ["O", 0.0534, 0.9728, 0.4538], ["Si", 0.9086, 0.3553, 0.7389], ["O", 0.3135, 0.4628, 0.7981], ["Sn", 0.4608, 0.3727, 0.8148], ["Sn", 0.703, 0.0701, 0.6925], ["O", 0.0751, 0.4092, 0.8626], ["O", 0.5613, 0.3568, 0.9564], ["Sn", 0.6032, 0.9284, 0.5627], ["O", 0.1306, 0.0399, 0.5768], ["O", 0.2592, 0.0295, 0.4855], ["O", 0.0815, 0.1039, 0.6479], ["O", 0.4677, 0.1432, 0.9587], ["Sn", 0.4543, 0.4446, 0.6384], ["Si", 0.2208, 0.5681, 0.7899], ["O", 0.7636, 0.6954, 0.9138], ["Si", 0.6775, 0.3242, 0.6354], ["Sn", 0.0091, 0.3558, 0.5514], ["O", 0.9741, 0.4851, 0.7291], ["O", 0.2337, 0.7727, 0.5888], ["Sn", 0.7154, 0.9415, 0.8966], ["O", 0.3221, 0.0288, 0.8178], ["O", 0.1504, 0.6178, 0.6603], ["O", 0.9656, 0.5871, 0.9285], ["O", 0.9462, 0.1114, 0.944], ["O", 0.3154, 0.2578, 0.8347], ["O", 0.3392, 0.3463, 0.9866], ["O", 0.1694, 0.6798, 0.9094], ["Si", 0.8588, 0.9089, 0.5882], ["Sn", 0.4293, 0.0521, 0.4866], ["O", 0.6252, 0.7312, 0.6579], ["Si", 0.5056, 0.1752, 0.5893], ["O", 0.1431, 0.1595, 0.7953], ["Sn", 0.2896, 0.6532, 0.8729], ["Si", 0.4202, 0.1095, 0.6681], ["O", 0.7883, 0.3044, 0.4428], ["O", 0.2026, 0.3612, 0.7249]]}, "structure_after_r2scan": {"lattice_angstrom": [[11.361, 0.0, 0.0], [0.0, 11.361, 0.0], [0.0, 0.0, 35.194]], "sites_fractional": [["Ge", 0.0234, 0.0898, 0.4244], ["Ge", 0.2486, 0.2493, 0.3997], ["Ge", 0.02, 0.5181, 0.4044], ["Ge", 0.2064, 0.7459, 0.4048], ["Ge", 0.5321, 0.0237, 0.4027], ["Ge", 0.7356, 0.2369, 0.4015], ["Ge", 0.5245, 0.5161, 0.406], ["Ge", 0.7325, 0.7314, 0.4084], ["Ge", 0.1271, 0.3815, 0.3619], ["Ge", 0.3868, 0.1296, 0.3624], ["Ge", 0.1119, 0.8843, 0.361], ["Ge", 0.3707, 0.633, 0.3685], ["Ge", 0.6267, 0.379, 0.3619], ["Ge", 0.8881, 0.1196, 0.3672], ["Ge", 0.6286, 0.8706, 0.3641], ["Ge", 0.8724, 0.6253, 0.365], ["Ge", 0.0014, 0.2509, 0.3241], ["Ge", 0.253, 0.0023, 0.3241], ["Ge", 0.9961, 0.7495, 0.323], ["Ge", 0.255, 0.5062, 0.324], ["Ge", 0.5037, 0.2543, 0.3218], ["Ge", 0.7547, 0.9975, 0.3251], ["Ge", 0.4976, 0.7511, 0.3246], ["Ge", 0.7538, 0.5016, 0.3229], ["Ge", 0.125, 0.125, 0.2825], ["Ge", 0.375, 0.375, 0.2825], ["Ge", 0.125, 0.625, 0.2825], ["Ge", 0.375, 0.875, 0.2825], ["Ge", 0.625, 0.125, 0.2825], ["Ge", 0.875, 0.375, 0.2825], ["Ge", 0.625, 0.625, 0.2825], ["Ge", 0.875, 0.875, 0.2825], ["Ge", 0.0, 0.0, 0.2421], ["Ge", 0.25, 0.25, 0.2421], ["Ge", 0.0, 0.5, 0.2421], ["Ge", 0.25, 0.75, 0.2421], ["Ge", 0.5, 0.0, 0.2421], ["Ge", 0.75, 0.25, 0.2421], ["Ge", 0.5, 0.5, 0.2421], ["Ge", 0.75, 0.75, 0.2421], ["Ge", 0.125, 0.375, 0.2018], ["Ge", 0.375, 0.125, 0.2018], ["Ge", 0.125, 0.875, 0.2018], ["Ge", 0.375, 0.625, 0.2018], ["Ge", 0.625, 0.375, 0.2018], ["Ge", 0.875, 0.125, 0.2018], ["Ge", 0.625, 0.875, 0.2018], ["Ge", 0.875, 0.625, 0.2018], ["Ge", 0.0, 0.25, 0.1614], ["Ge", 0.25, 0.0, 0.1614], ["Ge", 0.0, 0.75, 0.1614], ["Ge", 0.25, 0.5, 0.1614], ["Ge", 0.5, 0.25, 0.1614], ["Ge", 0.75, 0.0, 0.1614], ["Ge", 0.5, 0.75, 0.1614], ["Ge", 0.75, 0.5, 0.1614], ["Ge", 0.125, 0.125, 0.1211], ["Ge", 0.375, 0.375, 0.1211], ["Ge", 0.125, 0.625, 0.1211], ["Ge", 0.375, 0.875, 0.1211], ["Ge", 0.625, 0.125, 0.1211], ["Ge", 0.875, 0.375, 0.1211], ["Ge", 0.625, 0.625, 0.1211], ["Ge", 0.875, 0.875, 0.1211], ["Ge", 0.9977, 0.0077, 0.0813], ["Ge", 0.2477, 0.2501, 0.0812], ["Ge", 0.0052, 0.4994, 0.083], ["Ge", 0.2515, 0.7466, 0.0797], ["Ge", 0.5016, 0.9999, 0.0806], ["Ge", 0.7464, 0.2488, 0.0803], ["Ge", 0.4995, 0.5012, 0.0779], ["Ge", 0.7491, 0.7347, 0.0761], ["Ge", 0.1458, 0.398, 0.0439], ["Ge", 0.3709, 0.1235, 0.0415], ["Ge", 0.1208, 0.8762, 0.0438], ["Ge", 0.3762, 0.6302, 0.0349], ["Ge", 0.621, 0.368, 0.0385], ["Ge", 0.8811, 0.1381, 0.039], ["Ge", 0.6219, 0.8741, 0.0394], ["Ge", 0.8878, 0.5913, 0.0327], ["Ge", 0.9798, 0.3197, 0.0085], ["Ge", 0.2497, 0.9899, 0.0003], ["Ge", 0.9859, 0.768, 0.0019], ["Ge", 0.274, 0.494, 0.9901], ["Ge", 0.46, 0.2622, 0.9906], ["Ge", 0.7773, 0.9755, 0.005], ["Ge", 0.4706, 0.7922, 0.9956], ["Ge", 0.7075, 0.4113, 0.9709], ["Sn", 0.6754, 0.4665, 0.8736], ["Si", 0.2598, 0.1518, 0.7983], ["O", 0.4019, 0.5873, 0.6238], ["O", 0.8795, 0.0829, 0.7738], ["O", 0.14, 0.5858, 0.7395], ["O", 0.7177, 0.0322, 0.9613], ["O", 0.9543, 0.211, 0.5891], ["Sn", 0.2636, 0.941, 0.8617], ["O", 0.4739, 0.9272, 0.5227], ["O", 0.1185, 0.6272, 0.4213], ["O", 0.64, 0.1264, 0.4179], ["O", 0.3335, 0.2752, 0.9076], ["Sn", 0.2194, 0.7515, 0.6458], ["O", 0.347, 0.4784, 0.8641], ["O", 0.571, 0.2818, 0.5978], ["Si", 0.8114, 0.9931, 0.8002], ["Si", 0.6312, 0.6491, 0.9394], ["O", 0.7639, 0.3326, 0.8459], ["O", 0.5066, 0.1141, 0.8812], ["Sn", 0.0134, 0.1698, 0.7492], ["Sn", 0.3103, 0.3171, 0.5535], ["Si", 0.7336, 0.7283, 0.6533], ["O", 0.5405, 0.3502, 0.8776], ["O", 0.3855, 0.7873, 0.6567], ["O", 0.6284, 0.6189, 0.4223], ["Si", 0.9201, 0.5766, 0.7657], ["Si", 0.914, 0.3266, 0.4631], ["O", 0.5038, 0.7689, 0.5902], ["O", 0.8819, 0.9477, 0.8948], ["O", 0.5776, 0.5046, 0.8234], ["O", 0.3835, 0.271, 0.6853], ["Si", 0.7879, 0.1485, 0.9443], ["Si", 0.4756, 0.7077, 0.6308], ["Si", 0.4007, 0.3397, 0.468], ["O", 0.0507, 0.2837, 0.9647], ["O", 0.973, 0.4466, 0.4458], ["O", 0.1655, 0.1188, 0.4065], ["O", 0.1289, 0.8837, 0.6662], ["Sn", 0.9142, 0.413, 0.8293], ["O", 0.8099, 0.5242, 0.7913], ["Si", 0.9968, 0.0826, 0.6027], ["O", 0.2999, 0.3663, 0.6059], ["O", 0.7728, 0.3898, 0.6227], ["O", 0.1509, 0.2993, 0.5362], ["O", 0.8688, 0.8601, 0.9874], ["Si", 0.0858, 0.6216, 0.9396], ["O", 0.5445, 0.2495, 0.8098], ["Sn", 0.3138, 0.346, 0.7335], ["O", 0.5662, 0.4177, 0.6571], ["O", 0.945, 0.7932, 0.574], ["O", 0.9027, 0.2535, 0.7131], ["O", 0.3515, 0.794, 0.8669], ["O", 0.2184, 0.6508, 0.8107], ["O", 0.6642, 0.5707, 0.9764], ["Sn", 0.7472, 0.7753, 0.7429], ["Si", 0.1687, 0.9164, 0.4734], ["O", 0.3037, 0.0429, 0.9041], ["O", 0.3508, 0.5457, 0.9469], ["O", 0.5607, 0.5718, 0.9057], ["Sn", 0.1827, 0.2876, 0.8757], ["O", 0.4078, 0.1381, 0.6266], ["O", 0.4703, 0.9678, 0.4435], ["O", 0.6304, 0.6508, 0.7483], ["O", 0.281, 0.3248, 0.4421], ["Si", 0.8706, 0.6441, 0.8966], ["O", 0.132, 0.5235, 0.9693], ["O", 0.1286, 0.8345, 0.5083], ["O", 0.7519, 0.4295, 0.9232], ["O", 0.7683, 0.259, 0.9724], ["O", 0.9956, 0.2129, 0.4531], ["O", 0.7145, 0.3685, 0.7406], ["O", 0.8346, 0.5462, 0.8638], ["O", 0.2955, 0.4745, 0.6922], ["O", 0.7354, 0.1508, 0.9015], ["O", 0.8292, 0.6253, 0.654], ["Sn", 0.4376, 0.4305, 0.9176], ["Si", 0.9588, 0.8799, 0.8638], ["Sn", 0.1081, 0.4813, 0.6928], ["O", 0.0248, 0.5359, 0.7967], ["Sn", 0.6311, 0.4926, 0.7688], ["O", 0.9784, 0.4812, 0.584], ["O", 0.4581, 0.2096, 0.4725], ["O", 0.7246, 0.0537, 0.8329], ["O", 0.9048, 0.7109, 0.7551], ["Si", 0.059, 0.152, 0.9462], ["O", 0.0989, 0.9031, 0.8645], ["O", 0.7455, 0.8918, 0.5497], ["O", 0.4887, 0.4295, 0.4457], ["O", 0.5485, 0.7581, 0.9524], ["O", 0.7495, 0.8169, 0.69], ["O", 0.0763, 0.749, 0.9609], ["O", 0.941, 0.7394, 0.8723], ["Sn", 0.9134, 0.4829, 0.6363], ["Sn", 0.639, 0.1968, 0.8535], ["O", 0.9032, 0.9062, 0.8222], ["O", 0.1504, 0.0653, 0.9687], ["O", 0.0944, 0.1668, 0.9015], ["O", 0.7493, 0.8137, 0.6168], ["O", 0.465, 0.4232, 0.7619], ["O", 0.3545, 0.8891, 0.9795], ["O", 0.2429, 0.8294, 0.4448], ["Si", 0.4052, 0.1399, 0.9117], ["O", 0.3351, 0.1978, 0.763], ["Si", 0.13, 0.0219, 0.6767], ["O", 0.4939, 0.0632, 0.6938], ["O", 0.5862, 0.0492, 0.5891], ["O", 0.803, 0.8058, 0.442], ["Sn", 0.1002, 0.8562, 0.5616], ["O", 0.9222, 0.3176, 0.7808], ["O", 0.8998, 0.3397, 0.5083], ["O", 0.6766, 0.2091, 0.6596], ["O", 0.3724, 0.3979, 0.509], ["O", 0.8819, 0.9968, 0.6042], ["O", 0.4146, 0.1735, 0.5534], ["O", 0.8662, 0.4483, 0.0037], ["O", 0.7219, 0.9074, 0.7761], ["O", 0.0696, 0.0414, 0.7178], ["O", 0.2634, 0.0716, 0.6798], ["O", 0.0486, 0.9657, 0.4525], ["Si", 0.8555, 0.3558, 0.7402], ["O", 0.2555, 0.4354, 0.7862], ["Sn", 0.4319, 0.3805, 0.8185], ["Sn", 0.6694, 0.0875, 0.6996], ["O", 0.0613, 0.3951, 0.8593], ["O", 0.5457, 0.3589, 0.9577], ["Sn", 0.5804, 0.8967, 0.5642], ["O", 0.0912, 0.0246, 0.5732], ["O", 0.2492, 0.0267, 0.4868], ["O", 0.057, 0.0944, 0.6444], ["O", 0.4461, 0.1445, 0.9558], ["Sn", 0.3983, 0.4286, 0.6471], ["Si", 0.1697, 0.5501, 0.7823], ["O", 0.7481, 0.6939, 0.9153], ["Si", 0.6523, 0.3247, 0.6351], ["Sn", 0.9942, 0.3379, 0.5546], ["O", 0.9184, 0.4856, 0.7291], ["O", 0.2154, 0.7721, 0.5906], ["Sn", 0.7041, 0.9494, 0.8937], ["O", 0.2976, 0.0238, 0.8146], ["O", 0.1186, 0.6161, 0.6565], ["O", 0.9512, 0.5854, 0.9289], ["O", 0.9246, 0.1068, 0.9481], ["O", 0.2941, 0.2501, 0.8334], ["O", 0.3262, 0.3439, 0.9848], ["O", 0.1569, 0.6291, 0.9004], ["Si", 0.8347, 0.875, 0.5855], ["Sn", 0.4191, 0.051, 0.4902], ["O", 0.5983, 0.6837, 0.6532], ["Si", 0.499, 0.1587, 0.5921], ["O", 0.1191, 0.1634, 0.7944], ["Sn", 0.2763, 0.6415, 0.8626], ["Si", 0.3902, 0.1298, 0.6723], ["O", 0.7857, 0.3077, 0.4429], ["O", 0.1364, 0.3254, 0.7242]]}, "definitions": "The barrier for holes is the channel's valence edge less the insulator's, and that for electrons is the insulator's conduction edge less the channel's. By our own rule, the glass's valence edge passes over one filled level for every 20 anions, which in oxides usually puts it 0.2 to 0.7 eV under the highest, and with nitrogen can put it further. Its conduction edge passes over up to as many empty levels that are spread over fewer than ten atoms.", "notes_on_the_results": {"why_null": "Most of this design's stacks have no gap, so charge can cross their interfaces and pin the line-up. The mean barriers are left null, as are those of each stack with no gap."}, "run_times": ["r²SCAN and HSE06 on the channel's crystal in our DFT code (8 atoms): 44 s on 16 vCPUs (Intel Xeon).", "melt, quench and vibrations of the glass with PET-MAD, 6 runs (114 atoms): 2,376 to 2,597 s each on 4 vCPUs (AMD EPYC).", "r²SCAN relaxation of the glass in our DFT code, 6 runs (114 atoms): 171 to 1,532 s each on 16 vCPUs (AMD EPYC, Intel Xeon).", "levels of the glass in our DFT code, once with HSE06 and twice with dielectric-dependent PBE0, 6 runs (114 atoms): 334 to 746 s each on 16 vCPUs (AMD EPYC, Intel Xeon).", "melt and quench of the insulator on the channel with PET-MAD, 10 runs (242 atoms): 698 to 1,727 s each on 16 vCPUs (AMD EPYC, Intel Xeon).", "r²SCAN relaxation of the stack in our DFT code, 10 runs (242 atoms): 333 to 1,221 s each on 16 vCPUs (AMD EPYC, Intel Xeon)."]}